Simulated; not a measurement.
{"formula": "Sr6Al2Sn", "space_group": "Immm", "property": "relaxed structure and formation energy", "method": {"name": "r²SCAN", "program": "dft", "known_error": "On alloys and other crystals with few anions or none in our tests, it missed measured formation enthalpies by 0.05 eV per atom and volumes by 1.5% on average. Its competing phases and elements may have used any of our builds. Put on one zero, their energies agreed within 0.13 meV per atom in nine of ten, but about one magnetic run in fifty ended in another state."}, "notes": ["A learned potential took the relaxation's first steps, and DFT finished it. No distortion of lower symmetry was looked for, except any that an order of spins or orbitals brings, so the crystal may be unstable against one.", "The values with spin–orbit coupling rest on a further run, with no atom moved and the spins started along c. All the others leave it out.", "The hull is built from a list of measured and predicted phases of these elements, in the same method. Most of those were relaxed by a learned potential and then loosely by DFT, which in a few left the potential's cell as it was.", "The states at the Fermi level are averaged over about 0.1 eV.", "A label such as Sr1 counts that element's sites, in the structure's order.", "The formation energy is relative to fcc Sr (ferromagnetic in r²SCAN, unlike the real metal; the moments lower that metal by about 8 meV per Sr atom), fcc Al and grey Sn.", "Our list of phases has no other structure of this formula, so none was compared.", "r²SCAN puts grey tin, the reference for Sn, about 0.1 eV per atom too far below white tin, the metal (against the real difference in Mehl et al., arXiv:2010.07168). So a metal's formation energy can be about 0.1 eV too high for each Sn atom, as our fit to measured intermetallics also finds, with a wide scatter. That changes its energy above the hull only where elemental Sn is a competing phase."], "caution": "Some of these results are doubtful; see the notes after them.", "values": {"formation_energy_eV_per_atom": -0.285, "energy_above_hull_meV_per_atom": 82, "cohesive_energy_eV_per_atom": 2.64, "band_gap_eV": 0.0, "states_at_fermi_level_per_eV_per_atom": 0.5, "unenhanced_sommerfeld_coefficient_mJ_per_K2_per_mol_of_atoms": 1.19, "density_g_per_cm3": 3.28, "volume_Å3_per_atom": 39.31, "magnetic_order": "ferromagnetic", "kind_of_order_is_decided_in_this_method": false, "net_moment_μB_per_formula_unit": 0.47, "formation_energy_with_spin_orbit_eV_per_atom": -0.286, "band_gap_with_spin_orbit_eV": 0.0, "dimensions_of_bonding": 3, "is_polar": false, "nearest_neighbours_Å": {"Al–Al": 2.6, "Sr–Al": 3.33, "Sr–Sn": 3.53}, "neighbours": {"Sr1": "2 Al at 3.33 and 3.82 Å, 2 Sn at 3.63 and 3.66 Å and 9 Sr at 4.10 to 4.25 Å", "Sr2": "3 Al (2 at 3.37 and 1 at 3.38 Å), 8 Sr at 3.85 to 4.17 Å and 1 Sn at 3.86 Å", "Sr3": "3 Al (1 at 3.39 and 2 at 3.40 Å), 1 Sn at 3.53 Å and 7 Sr at 3.94 to 4.17 Å", "Al1": "8 Sr (2 at 3.33, 4 at 3.37 and 2 at 3.39 Å)", "Al2": "1 Al at 2.60 Å and 8 Sr (2 at 3.38, 4 at 3.40 and 2 at 3.82 Å)", "Sn1": "8 Sr (4 at 3.66 and 4 at 3.86 Å) [4 more Sr at 4.34 Å]", "Sn2": "8 Sr (4 at 3.53 and 4 at 3.63 Å)"}, "shortest_distances_of_other_pairs_Å": {"Al–Sn": 3.68}, "lowest_mixture_of_other_formulas": [{"formula": "Sr8Al7", "space_group": "P2_13", "share_of_atoms": 0.476, "formation_energy_eV_per_atom": -0.244, "structure_is_from": "the Materials Project"}, {"formula": "Sr2Sn", "space_group": "Pnma", "share_of_atoms": 0.333, "formation_energy_eV_per_atom": -0.753, "structure_is_from": "the Materials Project"}, {"formula": "Sr", "share_of_atoms": 0.191}], "energy_above_that_mixture_meV_per_atom": 82}, "structure": {"cell": {"a": 10.757, "b": 11.11, "c": 11.842}, "sites": [["Sr", "8l", 0, 0.3089, 0.2484], ["Sr", "8m", 0.1893, 0, 0.1627], ["Sr", "8n", 0.2722, 0.3227, 0], ["Al", "4g", 0, 0.1688, 0], ["Al", "4i", 0, 0, 0.3902], ["Sn", "2b", 0, 0.5, 0.5], ["Sn", "2d", 0.5, 0, 0.5]], "relaxed_in": "r²SCAN", "before_relaxation": {"source": "a calculated one from the Alexandria database", "space_group": "Immm", "cell": {"a": 10.796, "b": 10.986, "c": 11.851}, "sites": [["Sr", "8l", 0, 0.3077, 0.2511], ["Sr", "8m", 0.1917, 0, 0.1648], ["Sr", "8n", 0.2723, 0.3211, 0], ["Al", "4g", 0, 0.1715, 0], ["Al", "4i", 0, 0, 0.39], ["Sn", "2b", 0, 0.5, 0.5], ["Sn", "2d", 0.5, 0, 0.5]]}}, "notes_on_the_results": {"notes": ["A rougher run with slight opposed spins ended close enough in energy to parallel spins that those may not be the lowest, so the kind of order isn't decided.", "DFT often gives a metal weak moments that the real one lacks, so this one's may not be real.", "Its states at the Fermi level have no value with spin–orbit coupling, since the ground state and the further runs with it and without it don't all have the same net moment, which may or may not be the coupling's doing."]}, "run_times": {"relaxation_and_ground_state": ["The learned potential PET-MAD, first guess at the structure, which DFT may not use (18 atoms): 15 s on 4 vCPUs (Intel Xeon).", "r²SCAN single point (18 atoms, 16 k-points, spin-polarised): 61 s on 4 vCPUs (Intel Xeon).", "r²SCAN single point, 9 runs (18 atoms, 72 k-points, light settings): from 17 s to 59 s (spin-polarised) on 16 vCPUs, summing to 5.3 min.", "r²SCAN relaxation, 4 runs (18 atoms): from 21 s (5×5×5 k-mesh, 4 steps) to 2.2 min (5×5×5 k-mesh, spin-polarised, 5 steps) on 16 vCPUs, summing to 3.6 min.", "r²SCAN single point with band energies (18 atoms, 5×5×5 k-mesh, bands at 70 k-points, spin-polarised): 51 s on 16 vCPUs (AMD EPYC).", "r²SCAN single point with density of states, 2 runs (18 atoms, 3×3×3 k-mesh, 6×6×6 k-mesh for the density of states, spin-polarised): 25 to 58 s each on 16 vCPUs.", "r²SCAN+SOC single point with density of states (18 atoms, 3×3×3 k-mesh, 6×6×6 k-mesh for the density of states): 2.7 min on 16 vCPUs (Intel Xeon).", "Together these used 3.8 vCPU-hours."]}}